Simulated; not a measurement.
{"formula": "Ca3MnO4", "space_group": "Cmmm", "property": "band gap", "method": {"name": "HSE06, without phonons or spin–orbit coupling", "program": "dft"}, "notes": ["Whether the gap is direct is judged in the zone of the magnetic cell, which is twice as large as the crystal's primitive cell and folds its bands.", "Excitations within a partly filled d shell can absorb light far below this gap.", "The remaining notes are on the crystal's structure and ground state.", "r²SCAN+U can choose the wrong magnetic order, or give one to a crystal that really has none."], "structure": {"cell": {"a": 6.644, "b": 9.408, "c": 3.335}, "sites": [["Ca", "2a", 0, 0, 0], ["Ca", "4f", 0.25, 0.25, 0.5], ["Mn", "2b", 0.5, 0, 0], ["O", "4h", 0.2573, 0, 0.5], ["O", "4i", 0, 0.2533, 0]], "relaxed_in": "r²SCAN+U (U = 1.7 eV on Mn)", "starting_structure": "a calculated one from the Alexandria database"}, "values": {"band_gap_eV": 4.43, "gap_type": "indirect", "least_direct_gap_eV": 4.69, "sizes_of_the_largest_moments_within_atomic_spheres_μB": {"Mn": 4.37}}, "ground_state": {"method": "r²SCAN+U", "program": "dft", "energy_above_hull_meV_per_atom": 23, "band_gap_eV": 3.47, "magnetic_order": "antiferromagnetic"}, "notes_on_the_results": {"on_the_method": {"known_error": "We have no test on such salts of divalent manganese, and in our tests on ten ionic halides without moments, to which it gave 4 to 6 eV, HSE06 was 1.1 to 2.6 eV narrower than the measured band gap."}}, "run_times": {"this_property": ["HSE06 single point with band energies (16 atoms, 36 k-points, bands at 5 k-points, spin-polarised): 30 s on 16 vCPUs (AMD EPYC)."]}}